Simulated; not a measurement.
{"formula": "Na3LiPu2S6", "space_group": "C2/m", "property": "effective masses", "method": {"name": "r²SCAN without spin–orbit coupling or phonons, as the bare bands' conductivity masses, averaged over each edge's carriers at 300 K", "program": "The DFT code and BoltzTraP2 26.3.1", "known_error": "We have no test on magnets or on bands as narrow as its electrons', whose masses depend strongly on the functional, and whose real carriers often hop as small polarons."}, "notes": ["A carrier's mass is the harmonic mean over directions.", "The distance to the next band is the least at one k-point, among the states within 0.1 eV of the edge.", "A density-of-states mass is that of one band with both spins which would hold as many carriers.", "The moments are held in their order, which a real crystal may have lost at 300 K. Another order, even of nearly the same energy, can halve or double a heavy mass.", "In reality an actinide's 5f bands are much changed by spin–orbit coupling and by correlation, which are left out, so the figures for any edge that is made of them are only a rough guide.", "Coordinates of k are in the reciprocal axes of the conventional cell.", "The remaining notes are on the crystal's structure and ground state.", "A partly filled 5f shell has several states in r²SCAN, and a calculation can end in one that is up to 0.1 eV per atom above the lowest, with another gap and another ranking of the magnetic orders.", "r²SCAN puts the filled 5f levels of plutonium too high and the empty ones too low, so the real gap may be much wider than r²SCAN's.", "r²SCAN can choose the wrong magnetic order, or give one to a crystal that really has none."], "caution": "Some of these results are doubtful; see the notes after them.", "values": {"electron_mass_mₑ": 13, "electron_masses_by_direction_mₑ": {"at 6° from a": 5.6, "along b": 29, "at 6° from the normal to the ab plane": 44}, "electron_density_of_states_mass_mₑ": 11, "effective_density_of_conduction_states_at_300_K_per_cm3": 8.8e+20, "conduction_bottom_at": "near k = (0.09, 0.01, 0.22)", "distance_to_the_next_conduction_band_of_its_spin_eV": 0.0, "distance_to_the_conduction_bottom_of_the_other_spin_eV": 1.32, "hole_mass_mₑ": 1.5, "hole_masses_by_direction_mₑ": {"along b": 0.6, "at 18° from the normal to the bc plane": 5.4, "at 18° from c": 6.4}, "hole_density_of_states_mass_mₑ": 1.5, "effective_density_of_valence_states_at_300_K_per_cm3": 4.7e+19, "valence_top_at": "zone-boundary point k = (0, 1, 0.5)", "distance_to_the_next_valence_band_of_its_spin_eV": 0.09, "distance_to_the_valence_top_of_the_other_spin_eV": 0.83}, "structure": {"cell": {"a": 6.832, "b": 11.986, "c": 6.931, "beta": 109.47}, "sites": [["Na", "2a", 0, 0, 0], ["Na", "4g", 0, 0.3385, 0], ["Li", "2d", 0, 0.5, 0.5], ["Pu", "4h", 0, 0.1668, 0.5], ["S", "4i", 0.2305, 0, 0.7258], ["S", "8j", 0.2471, 0.3272, 0.7257]], "relaxed_in": "r²SCAN", "starting_structure": "a calculated one from the Alexandria database"}, "ground_state": {"method": "r²SCAN", "program": "dft", "energy_above_hull_meV_per_atom": 2, "magnetic_order": "ferromagnetic", "kind_of_order_is_decided_in_this_method": false}, "notes_on_the_results": {"notes": ["The gap of these bands, 0.54 eV, is well under HSE06's, 1.57, so their edges may be other states than the real ones, or have other shapes.", "The remaining notes are on the crystal's structure and ground state.", "The ground state's moments on plutonium are the spins alone, without the orbital moments that spin–orbit coupling brings. The real moments on plutonium, and their order, may be quite different, or they may vanish.", "The magnetic order is undecided, since the lowest states are too close to rank with confidence.", "The gap depends on the order: in r²SCAN and on the same k-points, another state, with opposed spins and no net moment, has a gap that is 0.05 eV wider."]}, "run_times": {"this_property": ["r²SCAN single point with band energies, 6 runs (12 atoms, 288 k-points, spin-polarised): from 68 s (bands at 292 k-points) to 2.4 min (bands at 252 k-points) on 16 vCPUs, summing to 11 min.", "BoltzTraP2, band interpolation and Boltzmann transport (12 atoms, 8 bands, 572 irreducible k-points): 10 s on 4 vCPUs (Intel Xeon).", "Together these used 2.8 vCPU-hours."]}}